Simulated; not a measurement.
{"step": "Al(N(CH3)2)(acac)* → Al(N(CH3)2)* + acac*", "abbreviations": {"acac": "acetylacetonate, C5H7O2"}, "face": "IrAl(110)", "about": "Part of a network of reactions for the thermal atomic layer deposition of IrAl on itself. The slab was cut from the crystal at rev-vdW-DF2's lattice (a = 3.006 Å), and is 6.5 Å thick, with its lowest 50% of atoms held and Al and Ir outermost. In rev-vdW-DF2 it had the lowest surface energy, by only 1 to 3%, of 8 endings of 5 low-index faces that aren't polar, each in its smallest cell, at chemical potentials midway between those of the film's equilibria with its two neighbouring solids. In rev-vdW-DF2's tests of this slab with Cl, CO and an adatom, a finer k-mesh than the energies' moved an energy of adsorption by up to 0.04 eV (2.2%), a wider cell (where the site was the same) by 0.02 eV (1.0%), and more held layers by 0.08 eV (4.1%), where the percentages are of those energies' mean size.", "method": "Plane-wave PAW DFT in our DFT code. rev-vdW-DF2 made the structures and vibrations, from starts that learned potentials proposed, and r²SCAN+rVV10, optB88-vdW and RPBE are single points on those structures. optB88-vdW is close kin to rev-vdW-DF2, so their agreement shows little, and RPBE has no dispersion, so it binds large fragments too weakly. A star marks what is adsorbed. Each fragment is alone in its cell on a clean face, where a film that grows is crowded and rough. Energies are electronic, with no zero-point energy unless they say so. The slab is Al56Ir56, with its lowest 56 atoms held, in a cell of 1.79 nm² by 25 Å, with a dipole correction. Its k-mesh is 2×2 shifted for structures and 2×2 shifted for energies, which are extrapolated from a Gaussian smearing of 0.2 eV. Each energy had a search for lower electronic states. rev-vdW-DF2's also tested for a magnet, and the other methods have spin only where it found one. Wavenumbers are with the slab held still, so by the reduced mass the stretch of a bond to one of its atoms is too low, by up to about half where that atom is much the lighter. Reactants and products are each at their lowest found, and apart, from runs that aren't among those timed here. Atoms count as bonded within 1.22 times the sum of their covalent radii plus 0.1 Å, and hollows of different stacking aren't told apart.", "search": "The learned potential PET-MAD began 32 scans, and refined the lowest. Another learned potential climbed from 32 copies of the lowest tops. DFT tried 3 of the lowest paths, and a lower one may exist. Moves between sites and conformers are taken to be faster than the step. One calculator jumped between all these structures, which is the likely cause of any warning on its trajectory's energy.", "known_errors": ["Against 15 barriers of small molecules on Ru, Rh, Ir and NiAl, derived from measurements (three are those of functionals that match molecular beams, one of them RPBE), the mean absolute error was 0.41 eV (46% of the mean size) in rev-vdW-DF2, 0.50 (55%) in r²SCAN+rVV10, 0.35 (39%) in optB88-vdW and 0.16 (18%) in RPBE. On average rev-vdW-DF2 put the 7 from the gas 0.56 eV (77%) too low, the 5 splittings on the surface 0.29 eV (31%) too low and the 3 recombinations 0.28 eV (22%) too high. In rev-vdW-DF2, 29 differences between them of over 0.2 eV (0.87 on average) were 58% off, and 86% had the right sign. So rev-vdW-DF2 missed our pass mark (0.2 eV and 25%, with differences under 50% off and 85% right in sign). RPBE met it. Trends between faces are barely tested. No measured case had a halogen, a precursor or a large ligand, or was on Mo or a silicide.", "In all 26 whole reactions that were checked against tabulated enthalpies (of metal halides, carbonyls and RuO₄), all four methods put the way from the gaseous precursor to the film too far uphill, by a mean 1.6 to 1.9 eV a molecule (47% to 57% of the mean size). Their spread doesn't show this error, and how it's shared among the steps is unknown.", "A random 162 steps were searched again on PET-MAD alone, about three times as hard and from another seed. In rev-vdW-DF2 its top was over 0.1 eV lower (about 14% of a typical barrier) in 24, and that much higher in 11. Only 10 of the lower ones were converged saddles that lead to the products, and those were at most 0.5 eV lower.", "As a test of the program alone, VASP made r²SCAN+rVV10 single points on the same structures for 1099 steps of smaller fragments without spin. Its barriers differed from our DFT code's by a mean 0.004 eV (0.6% of their mean size), and by at most 0.03."], "outcome": "The top is a saddle that was converged on DFT's forces, with a negative curvature along its mode. DFT relaxations from its two sides gave the structures before and after it. Those could stop at 0.05 eV/Å, so either may be a shelf and no true minimum. It's the highest point of a path of several stages, not all of which DFT followed. The Al–O distance is already 2.70 Å in the minimum before this saddle, which is past what counts as a bond. DFT also followed that first stretch, and its top lies 0.03 eV lower in rev-vdW-DF2.", "top_above_the_reactants_eV": {"rev-vdW-DF2": 1.64, "r²SCAN+rVV10": 1.77, "optB88-vdW": 1.7, "RPBE": 2.2, "range": "0.56 eV, 31% of their mean size (0.13 eV without RPBE)"}, "reaction_energy_eV": {"rev-vdW-DF2": 1.07, "r²SCAN+rVV10": 1.02, "optB88-vdW": 1.32, "RPBE": 1.33, "range": "0.31 eV, 26% of their mean size (0.30 eV without RPBE)", "signs": "agree"}, "rates": {"about": "By transition-state theory, at kT/h over the highest in free energy of the top and the two sides, with no tunnelling, diffusion or count of equivalent paths. Where two fragments meet, a constant is per site, and is to be multiplied by both coverages. The adsorbate's atoms vibrate harmonically on a rigid slab, with imaginary modes and those under 50 cm⁻¹ raised to that, which understates the entropy of what is loosely bound.", "°C": [200, 300, 400], "forward": {"rev-vdW-DF2_zero_point_change_to_the_top_eV": -0.07, "rev-vdW-DF2_prefactor_over_the_top_at_300_°C_per_s": "3.5e+11", "log10_rate_constant_per_s": {"rev-vdW-DF2": [-5.2, -2.2, -0.2], "r²SCAN+rVV10": [-6.6, -3.4, -1.2], "optB88-vdW": [-5.8, -2.7, -0.6], "RPBE": [-11.2, -7.2, -4.4], "range": [6.0, 5.0, 4.2], "range_without_RPBE": [1.4, 1.2, 1.0]}}, "backward": {"rev-vdW-DF2_zero_point_change_to_the_top_eV": -0.01, "rev-vdW-DF2_prefactor_over_the_top_at_300_°C_per_s": "5.7e+11", "log10_rate_constant_per_s": {"rev-vdW-DF2": [5.8, 6.8, 7.5], "r²SCAN+rVV10": [3.9, 5.3, 6.2], "optB88-vdW": [7.8, 8.5, 9.0], "RPBE": [2.6, 4.2, 5.3], "range": [5.2, 4.3, 3.7], "range_without_RPBE": [3.9, 3.2, 2.8]}}}, "in_rev-vdW-DF2": {"apart": {"Al(N(CH3)2)(acac)*": "Al to 1 Al and 1 Ir; N to 1 Al", "Al(N(CH3)2)*": "Al to 2 Al and 2 Ir", "acac*": "C to 1 Ir (×2); O to 1 Al and 1 Ir; O to 1 Al"}, "along_the_path": {"before": {"eV_against_the_top_on_the_structures_mesh": -0.05, "parting_Al1–O15_Å": 2.7, "bonded": "Al to 2 Al and 2 Ir; C to 1 Ir (×3); O to 2 Al (×2)"}, "top": {"eV_against_the_top_on_the_structures_mesh": 0.0, "parting_Al1–O15_Å": 2.89, "bonded": "Al to 2 Al and 2 Ir; C to 1 Ir (×2); O to 2 Al (×2)"}, "after": {"eV_against_the_top_on_the_structures_mesh": -0.11, "parting_Al1–O15_Å": 3.1, "bonded": "Al to 2 Al and 2 Ir; C to 1 Ir (×3); O to 2 Al; O to 1 Al"}}, "at_the_top": {"bonds_to_the_slab_Å": {"Al1–Ir(s)": [2.45, 2.47], "Al1–Al(s)": [2.85, 2.89], "C6–Ir(s)": [2.12], "O7–Al(s)": [1.84, 2.09], "C10–Ir(s)": [2.12], "O15–Al(s)": [1.83, 2.18]}, "own_bonds_Å": {"C2–C6": 1.52, "C6–O7": 1.44, "C6–C8": 1.46, "C8–C10": 1.46, "C10–C11": 1.52, "C10–O15": 1.43, "Al1–N20": 1.78, "C16–N20": 1.45, "N20–C21": 1.46}, "bader_charge_e": -0.78, "bader_charges_e": {"Al1": 2.01, "C2": 0.04, "C6": 0.34, "O7": -1.39, "C8": -0.1, "C10": 0.34, "C11": 0.04, "O15": -1.39, "C16": 0.36, "N20": -1.43, "C21": 0.35}, "work_function_eV": {"clean": 5.18, "with_it": 4.51}, "d_band_centre_of_the_bonded_atoms_when_clean_eV": -1.7, "largest_move_of_a_slab_atom_Å": 1.29, "wavenumbers_cm-1": "40 44 52 60 139 151 182 183 188 195 198 222 234 257 263 266 270 273 276 280 332 378 385 458 517 528 580 661 706 759 781 919 939 975 993 1019 1021 1029 1054 1075 1108 1121 1159 1190 1230 1261 1351 1354 1381 1395 1417 1419 1421 1422 1425 1425 1428 1448 1467 2863 2871 2894 2906 2906 2914 2975 2983 2984 2990 3018 3020 3040", "structure_Å": "Al1 0.00 0.00 1.79; C2 -1.89 -6.54 2.93; H3 -1.92 -6.02 3.91; H4 -2.91 -6.88 2.68; H5 -1.25 -7.43 3.03; C6 -1.36 -5.60 1.87; O7 -2.24 -4.47 1.74; C8 0.07 -5.33 1.91; H9 0.63 -6.15 2.38; C10 0.83 -4.09 1.86; C11 1.89 -3.92 2.93; H12 2.50 -4.82 3.04; H13 1.40 -3.70 3.90; H14 2.55 -3.08 2.68; O15 0.08 -2.88 1.70; C16 -0.78 -0.58 4.50; H17 -1.46 -1.26 3.97; H18 -0.16 -1.19 5.19; H19 -1.40 0.10 5.12; N20 0.05 0.16 3.57; C21 0.97 1.07 4.22; H22 1.65 0.53 4.91; H23 0.44 1.84 4.81; H24 1.60 1.59 3.48; Al(s) -1.21 1.77 -0.08; Al(s) 1.14 -1.99 0.03; Ir(s) 1.28 0.76 -0.15; Ir(s) -1.27 -0.77 -0.17; Ir(s) -1.07 -6.36 -0.09; Al(s) -1.63 -2.89 1.03; Al(s) -3.44 -5.13 0.16; Ir(s) 1.45 -4.61 -0.10"}}, "notes": ["Whatever has over nine atoms other than H is in a wider cell than the rest. Each energy is taken against its own cell's clean slab."], "doubts": ["Some of these results are doubtful; see the notes after them."], "notes_on_the_results": {"doubts": ["On a rigid slab the saddle has no imaginary mode, so its lowest one is left out of the rates.", "The top moves an atom of the slab by 1.29 Å, so it doesn't simply lie on the face as that was cut."]}, "run_times": ["a search for a fragment's poses with the learned potential PET-MAD (136 atoms): 1,761 s on 16 vCPUs (Intel Xeon).", "a search for a step's saddles with the learned potential PET-MAD (136 atoms): 4,849 s on 16 vCPUs (Intel Xeon).", "rev-vdW-DF2 search for a saddle and its ends in our DFT code, with the learned potential PET-MAD choosing the steps, 3 runs (136 atoms): 1,290 to 5,414 s each on 16 vCPUs (AMD EPYC, Intel Xeon).", "rev-vdW-DF2 relaxation of a slab in our DFT code (112 atoms): 81 s on 16 vCPUs (AMD EPYC).", "rev-vdW-DF2 single point on a slab in our DFT code, with a search for lower electronic states, 3 runs (112 to 136 atoms): 57 to 543 s each on 16 vCPUs (AMD EPYC).", "r²SCAN+rVV10 single point on a slab in our DFT code, with a search for lower electronic states, 2 runs (112 to 136 atoms): 245 to 273 s each on 16 vCPUs (AMD EPYC, Intel Xeon).", "optB88-vdW single point on a slab in our DFT code, with a search for lower electronic states, 2 runs (112 to 136 atoms): 75 to 183 s each on 16 vCPUs (AMD EPYC, Intel Xeon).", "RPBE single point on a slab in our DFT code, with a search for lower electronic states, 2 runs (112 to 136 atoms): 37 to 50 s each on 16 vCPUs (AMD EPYC).", "searches for saddles and their ends with a learned potential, and not DFT (136 atoms): 27 s on one shared H100.", "rev-vdW-DF2 force constants of an adsorbate by finite differences in our DFT code, 4 runs (136 atoms): 928 to 4,765 s each on 16 vCPUs (AMD EPYC, Intel Xeon)."]}